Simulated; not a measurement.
{"formula": "YMg3Cu3", "space_group": "P6_3/m", "property": "electric field gradients and quadrupole couplings", "method": {"name": "r²SCAN", "program": "dft", "known_error": "In our tests on 74 crystals, 83 quadrupole couplings of various elements lay typically 10% from the measured ones, and within 25% four times in five, though small ones can be far off."}, "notes": ["The gradients are for atoms at rest. Vzz is the tensor's principal value of largest size. A coupling is the size of eQVzz/h, for the isotope's tabulated quadrupole moment Q (Stone, IAEA, INDC(NDS)-0833, 2021)."], "caution": "Some of these results are doubtful; see the notes after them.", "values": {"sites": {"Y": {"Vzz_1e21_V_per_m2": -0.9, "asymmetry": 0.0}, "Mg": {"Vzz_1e21_V_per_m2": 0.49, "asymmetry": 0.25, "isotope": "25Mg", "quadrupole_coupling_size_MHz": 2.34, "highest_NQR_line_MHz": 0.694}, "Cu": {"Vzz_1e21_V_per_m2": 5.46, "asymmetry": 0.76, "Vzz_axis": "at right angles to c", "isotope": "63Cu", "quadrupole_coupling_size_MHz": 29.0, "highest_NQR_line_MHz": 15.9}}}, "structure": {"cell": {"a": 8.203, "c": 4.436}, "sites": [["Y", "2c", "1/3", "2/3", 0.25], ["Mg", "6h", 0.262, 0.0321, 0.25], ["Cu", "6h", 0.4613, 0.4053, 0.25]], "relaxed_in": "r²SCAN", "starting_structure": "a calculated one from the Alexandria database"}, "ground_state": {"method": "r²SCAN", "program": "dft", "energy_above_hull_meV_per_atom": 59, "magnetic_order": "none"}, "notes_on_the_results": {"notes": ["By Löwdin's projections, Cu's d orbitals hold 9.79 electrons, and dxy + dx²−y² − (dxz + dyz)/2 − dz² is +0.01, with z along the axis of Vzz. These counts move charge from anions to cations, so they compare only between sites with like neighbours, and to about 0.03 electron. A positive imbalance makes Vzz more positive, but uneven p orbitals, which aren't counted, often outweigh it.", "At Y and Mg, a coarser mesh of k-points may change the gradient by up to a quarter, or by 0.04 × 10²¹ V/m² where it is small."]}, "run_times": {"this_property": ["r²SCAN single point with electric field gradients, 2 runs (14 atoms): 9 s (396 k-points) and 30 s (896 k-points) on 16 vCPUs (Intel Xeon).", "r²SCAN single point (14 atoms, 396 k-points): 15 s on 16 vCPUs (Intel Xeon).", "Together these used 14 vCPU-minutes."]}}